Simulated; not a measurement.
{"formula": "Na3TlF6", "space_group": "R-3", "property": "relaxed structure and formation energy", "method": {"name": "r²SCAN", "program": "our DFT code", "known_error": "On oxides and halides in our tests, it missed measured formation enthalpies by 0.07 eV per atom and volumes by 1% on average. Its competing phases and elements may have used any of our builds. Put on one zero, their energies agreed within 0.13 meV per atom in nine of ten, but about one magnetic run in fifty ended in another state."}, "notes": ["A learned potential took the relaxation's first steps, and DFT finished it. No distortion of lower symmetry was looked for, except any that an order of spins or orbitals brings, so the crystal may be unstable against one.", "The values with spin–orbit coupling rest on a further run, with no atom moved. All the others leave it out. In our tests on six compounds, our DFT code and VASP differed by 0.01 eV per atom on average in the coupling's effect on the formation energy.", "The hull is built from a list of measured and predicted phases of these elements, in the same method. Most of those were relaxed by a learned potential and then loosely by DFT, which in a few left the potential's cell as it was.", "Without spin–orbit coupling, which lowers free atoms of Tl, Pb, Bi and Po, the cohesive energy is too high.", "A label such as Na1 counts that element's sites, in the structure's order.", "The formation energy is relative to bcc Na, hcp Tl and F₂ molecules.", "The gap of a halide in r²SCAN is typically 25 to 35% too narrow, by our tests."], "values": {"formation_energy_eV_per_atom": -2.602, "energy_above_hull_meV_per_atom": 13, "cohesive_energy_eV_per_atom": 3.66, "band_gap_eV": 4.29, "gap_is_direct": false, "least_direct_gap_eV": 4.34, "density_g_per_cm3": 4.36, "volume_Å3_per_atom": 14.76, "magnetic_order": "none", "formation_energy_with_spin_orbit_eV_per_atom": -2.59, "band_gap_with_spin_orbit_eV": 4.28, "least_direct_gap_with_spin_orbit_eV": 4.31, "dimensions_of_bonding": 3, "is_polar": false, "nearest_neighbours_Å": {"Tl–F": 2.17, "Na–F": 2.23}, "neighbours": {"Na1": "6 F at 2.29 Å [NaF₆ octahedron, angles 84 to 96°]", "Na2": "6 F (3 at 2.23 and 3 at 2.44 Å) [NaF₆ octahedron, angles 73 to 113°]", "Tl": "6 F at 2.17 Å [TlF₆ octahedron, angles 83 to 97°]", "F": "1 Tl at 2.17 Å and 3 Na (1 at 2.23, 1 at 2.29 and 1 at 2.44 Å)"}, "shortest_distances_of_other_pairs_Å": {"Na–Tl": 3.17, "Na–Na": 3.38}, "lowest_mixture_of_other_formulas": [{"formula": "Na2TlF5", "space_group": "Pnma", "share_of_atoms": 0.8, "formation_energy_eV_per_atom": -2.532, "structure_is_by_analogy": true}, {"formula": "NaF", "space_group": "Fm-3m", "share_of_atoms": 0.2, "formation_energy_eV_per_atom": -2.951, "structure_is_from": "the Materials Project"}], "energy_above_that_mixture_meV_per_atom": 13}, "structure": {"cell": {"a": 5.757, "c": 15.432}, "sites": [["Na", "3a", 0, 0, 0], ["Na", "6c", 0, 0, 0.2948], ["Tl", "3b", 0, 0, 0.5], ["F", "18f", 0.0319, 0.3892, 0.2569]], "relaxed_in": "r²SCAN", "before_relaxation": {"source": "a calculated one from the Open Quantum Materials Database", "space_group": "R-3", "cell": {"a": 5.657, "c": 15.056}, "sites": [["Na", "3a", 0, 0, 0], ["Na", "6c", 0, 0, 0.292], ["Tl", "3b", 0, 0, 0.5], ["F", "18f", 0.0221, 0.3829, 0.2568]]}}, "notes_on_the_results": {"notes": ["Through its 6 F, Na1 shares edges with 6 Na, and corners with 6 Tl. Through its 6 F, Na2 shares a face with 1 Tl, edges with 6 Na, and corners with 3 Tl. Through its 6 F, Tl shares faces with 2 Na, and corners with 12 Na.", "Another structure of this formula, one built by analogy with a form of Na₃AlF₆, in space group P2_1/c, lies 6 meV per atom below the crystal. That structure has a formation energy of −2.609 eV per atom and 13.9 Å³ per atom, and is listed with 20 atoms in its primitive cell. On its own mesh of k-points, that structure's gap is 4.3 eV in r²SCAN.", "No moments survive from a start with parallel spins.", "The band gap is indirect, from the zone-boundary point k = (0.5, 0, 0.5) to Γ. The least direct gap lies at Γ. Here k is in the reciprocal axes of the conventional cell."]}, "run_times": {"relaxation_and_ground_state": ["The learned potential PET-MAD, first guess at the structure, which DFT may not use (10 atoms): 9 s on 4 vCPUs (Intel Xeon).", "Our DFT code, r²SCAN single point, 3 runs (10 atoms): from 6 s (50 k-points) to 9 s (4×4×4 k-mesh, spin-polarised) on 4 vCPUs, summing to 22 s.", "Our DFT code, r²SCAN relaxation (10 atoms, 4×4×4 k-mesh, 4 steps): 10 s on 4 vCPUs (Intel Xeon).", "Our DFT code, r²SCAN single point with band energies, 2 runs (10 atoms, 4×4×4 k-mesh): 6 s (bands at 25 k-points) and 9 s (bands at 81 k-points) on 4 vCPUs.", "Our DFT code, r²SCAN+SOC single point with band energies (10 atoms, 50 k-points, bands at 10 k-points): 14 s on 4 vCPUs (Intel Xeon).", "Together these used 4.7 vCPU-minutes."]}}